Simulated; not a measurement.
{"formula": "Hg4SiSe6", "space_group": "Cc", "property": "band gap", "method": {"name": "HSE06, without phonons or spin–orbit coupling, but for the values that name the coupling", "program": "dft", "known_error": "In our tests on 27 semiconductors to which it gave under 1 eV, HSE06 missed the measured gap by 0.2 eV on average."}, "notes": ["The change that spin–orbit coupling makes to the gap is from HSE06 made self-consistent with it.", "In our tests on 16 gaps under 4 eV, HSE06 with the coupling was 0.2 eV narrower than measured on average, and it can be 1 eV narrower in an ionic crystal."], "caution": "The crystal's structure or ground state is in some doubt; see the notes after the results.", "values": {"band_gap_eV": 0.73, "gap_type": "direct", "valence_top_at": "Γ", "conduction_bottom_at": "Γ", "least_direct_gap_eV": 0.73, "band_gap_with_spin_orbit_eV": 0.65, "least_direct_gap_with_spin_orbit_eV": 0.65}, "structure": {"cell": {"a": 12.873, "b": 7.449, "c": 12.806, "beta": 109.63}, "sites": [["Hg", "4a", 0, 0.0388, 0], ["Hg", "4a", 0.1195, 0.2992, 0.3468], ["Hg", "4a", 0.3047, 0.3855, 0.6949], ["Hg", "4a", 0.3204, 0.0862, 0.0205], ["Si", "4a", 0.0555, 0.2378, 0.7596], ["Se", "4a", 0.0968, 0.4813, 0.6731], ["Se", "4a", 0.1286, 0.279, 0.946], ["Se", "4a", 0.132, 0.0056, 0.2105], ["Se", "4a", 0.3142, 0.2634, 0.5043], ["Se", "4a", 0.3704, 0.2527, 0.2171], ["Se", "4a", 0.4296, 0.2476, 0.886]], "relaxed_in": "r²SCAN+rVV10", "starting_structure": "a measured one from the Crystallography Open Database"}, "ground_state": {"method": "r²SCAN+rVV10", "program": "dft", "energy_above_hull_meV_per_atom": 6, "band_gap_eV": 0.32, "band_gap_with_spin_orbit_eV": 0.26, "magnetic_order": "none"}, "notes_on_the_results": {"notes": ["The coupling changes the ground state's gap by at most a third, and on average narrows its direct gaps by under a third of the least one, so the bands are taken not to be inverted by it.", "The remaining notes are on the crystal's structure and ground state.", "The ground state's band edges weren't searched for again with spin–orbit coupling, so its gap with that may be too wide."]}, "run_times": {"this_property": ["HSE06 single point with band energies, 2 runs (22 atoms, bands at 4 k-points): 79 s (30 k-points) and 2.0 min (18 k-points) on 32 vCPUs (Intel Xeon).", "HSE06 single point with band energies (22 atoms, 9 k-points, bands at 5 k-points): 57 s on 16 vCPUs (AMD EPYC).", "HSE06+SOC single point (22 atoms, 18 k-points): 3.9 min on 32 vCPUs (AMD EPYC).", "HSE06+SOC single point with band energies (22 atoms, 18 k-points, bands at 5 k-points): 11 min on 32 vCPUs (Intel Xeon).", "Together these used 10 vCPU-hours."]}}